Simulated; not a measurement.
{"formula": "Rb6PuI8", "space_group": "R-3", "property": "Bader charges", "method": {"name": "r²SCAN+U (U = 1 eV on Pu), with Bader's analysis of the density", "program": "our DFT code", "known_error": "In our tests on over 100 crystals, our DFT code's and VASP's mean charges of an element differed by 0.01 e in the median, and by about 0.3 e at most, in perchlorates, where our DFT code's match a calculation with all the electrons."}, "notes": ["A Bader charge is not an oxidation state: in a salt it's usually smaller, and in an alloy it also counts how the atoms share the space.", "Our own script averages the atoms' charges, and gives any maximum of the density on a bond between two like atoms of a non-metal or metalloid to those atoms.", "The values leave out spin–orbit coupling.", "The remaining notes are on the crystal's structure and ground state.", "In our tests, r²SCAN+U put plutonium's dihalides, Pu₂Cl₅ and Pu₂Br₅ 40 to 110 meV per atom below mixtures of the metal and the trihalide. That is doubtful, since a study of the phase diagram of Pu and PuCl₃ found no lower chloride (Los Alamos report LADC-5728).", "The ground state's two gaps alone don't show whether spin–orbit coupling has inverted the bands.", "With spin–orbit coupling a gap in r²SCAN+U is usually too narrow, unless the bands are inverted, so it needn't be nearer the real one than the gap without.", "r²SCAN+U can choose the wrong magnetic order, or give one to a crystal that really has none."], "caution": "The crystal's structure or ground state is in some doubt; see the notes after the results.", "values": {"mean_charges_e": {"Rb": 0.84, "Pu": 1.41, "I": -0.8}, "mean_basin_volumes_Å3": {"Rb": 30.5, "Pu": 26.6, "I": 58.2}}, "structure": {"cell": {"a": 10.816, "c": 21.615}, "sites": [["Rb", "18f", 0.0152, 0.4019, 0.9213], ["Pu", "3a", 0, 0, 0], ["I", "6c", 0, 0, 0.3405], ["I", "18f", 0.0087, 0.2532, 0.0857]], "relaxed_in": "r²SCAN+U (U = 1 eV on Pu)", "starting_structure": "a calculated one from the Alexandria database"}, "ground_state": {"method": "r²SCAN+U", "program": "our DFT code", "energy_above_hull_meV_per_atom": 17, "magnetic_order": "ferromagnetic", "kind_of_order_is_decided_in_this_method": false}, "notes_on_the_results": {"notes": ["The basins leave out 7% of the cell, where the density is under 0.001 electrons per bohr³.", "The remaining notes are on the crystal's structure and ground state.", "The ground state's moments on plutonium are the spins alone, without the orbital moments that spin–orbit coupling brings. The real moments on plutonium, and their order, may be quite different, or they may vanish.", "The magnetic order is undecided, since the lowest states are too close to rank with confidence. The spins lie 9.5 Å or more apart and hardly couple, so they would be paramagnetic at all but the lowest temperatures.", "The gap depends on the order: in r²SCAN+U and on the same k-points, another state, with opposed spins and no net moment, has a gap that is 0.06 eV wider."]}, "run_times": {"this_property": ["Our DFT code, r²SCAN+U single point with Bader charges (15 atoms, 4×4×4 k-mesh, spin-polarised): 73 s on 16 vCPUs (Intel Xeon)."]}}